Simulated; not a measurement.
{"formula": "Mg2Fe3Ge", "space_group": "P6_3/mmc", "property": "optical response and colour of a metal", "method": {"name": "r²SCAN", "program": "dft", "known_error": "In our tests on 21 metals, its reflectance near 633 nm missed the measured one by 4 percentage points in the median, but by 19 to 28 in copper, TiN and AuAl₂, and in an earlier test by 38 in VN."}, "notes": ["The spectrum is that of independent particles, without local fields or spin–orbit coupling. The free electrons' damping isn't calculated, but taken as 0.1 eV. The transitions between bands are smeared by 0.1 eV, and their lifetimes, which would smooth peaks and dips, are left out.", "A reflectance is a flat surface's at normal incidence, and the colour is that of its mirror reflection in daylight. They and ε are means over polarisations. The film is free-standing and has that mean ε, and the sunlight is AM1.5G. The sphere is far smaller than the wavelength, and a value for a range is a mean over photon energy.", "These are the figures of the magnetic order that is given, and can change much with that order. The plasma energy and colour can be far off if the moments are false.", "The lowest plasmon is taken as the first energy at which ε₁ rises through zero with an ε₂ under 2, or under 5 if that zero is sharp. The strongest peak of energy loss can lie far higher. Over 8 eV ε₁ often grazes zero, so the plasmon can be many eV wide, and another zero could have counted. Its energy hasn't been tested against measurement.", "The remaining notes are on the crystal's structure and ground state.", "r²SCAN puts the magnetic metals Cr, Fe and Co too low in energy beside many of their compounds, so one that has been made can seem unstable, most of all where that element is among its competing phases.", "r²SCAN can give a metal moments that are too large, or that the real one lacks, and can choose the wrong order."], "values": {"unscreened_plasma_energy_of_free_electrons_eV": 1.52, "least_unscreened_plasma_energy_over_polarisations_eV": 1.35, "polarisation_of_plasmon_and_onset": "across c", "lowest_plasmon_eV": 16.43, "interband_onset_eV": null, "reflectance_percent": {"450 nm": 54, "550 nm": 55, "633 nm": 55, "650 nm": 55}, "permittivity_at_633_nm": {"ε1": 4.3, "ε2": 26}, "interband_ε2": {"0.5 eV": 44, "0.75 eV": 36, "1 eV": 41, "1.25 eV": 25, "1.5 eV": 23, "2 eV": 26, "3 eV": 16, "5 eV": 9.6}, "colour_CIELAB": {"L*": 79, "a*": 1, "b*": 1, "C*": 1}, "sunlight_absorbed_by_an_opaque_piece_percent": 45, "daylight_through_a_10_nm_film_percent": 19, "width_of_hyperbolic_range_eV": 0.0, "absorption_of_a_small_sphere_in_water_um2_per_um3": {"400 to 700 nm": 13, "700 to 1350 nm": 4.4}, "mean_interband_ε2_from_800_to_2500_nm": 34}, "structure": {"cell": {"a": 5.05, "c": 8.157}, "sites": [["Mg", "4f", "1/3", "2/3", 0.0626], ["Fe", "6h", 0.8344, 0.6688, 0.25], ["Ge", "2a", 0, 0, 0]], "relaxed_in": "r²SCAN", "starting_structure": "a calculated one from the Alexandria database"}, "ground_state": {"method": "r²SCAN", "program": "dft", "energy_above_hull_meV_per_atom": 146, "magnetic_order": "antiferromagnetic"}, "notes_on_the_results": {"notes": ["The free electrons' plasma energy is 1.52 eV (1.6 across c and 1.3 along c). The plasmon is given for light polarised across c, where the crystal conducts best. That polarisation's ε₁ first rises through zero at 0.10 eV, but with an ε₂ of 175 that is too damped to count as a plasmon. The lowest zero that is sharp, or has little loss, is the plasmon at 16.43 eV.", "For light polarised across c, the ε₂ of the transitions between bands is already over 1 at 0.3 eV, the lowest energy that is looked at, so no onset is given. A clear window, in which it stays under 1 just above the plasmon, is looked for only where the plasmon lies under 5 eV.", "At 633 nm, depending on the polarisation, it reflects 52% across c and 61% along c, a contrast of 8 points by the unrounded values.", "The absorption of a small sphere of it in water has no strong, clear peak between 0.5 and 5 eV, but rises to 55 μm² per μm³ by 5 eV. The sphere's plasmon needs ε₁ near −3.5 and a small ε₂.", "From 2.12 eV to 2.84 eV, ε₁ is negative for one polarisation and positive for another, and that is the widest of several such stretches. But to count as hyperbolic it has to be larger in size than ε₂ in both, and no such range is 0.05 eV wide. Within that stretch it comes nearest at 2.68 eV, where ε is 2.1 + 17i across c and −5.3 + 22i along c."]}, "run_times": {"this_property": ["r²SCAN single point with independent-particle optics (12 atoms, 600 k-points, 170 bands, k·p interpolation between the k-points, spin-polarised): 2.4 min on 16 vCPUs (Intel Xeon)."]}}